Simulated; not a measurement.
{"formula": "HfTi4N6", "space_group": "Cmcm", "property": "orbital make-up of the electronic states", "method": {"name": "r²SCAN, with Löwdin's projections of the states", "program": "our DFT code", "known_error": "In our tests on 61 crystals, our DFT code and VASP agreed within 0.05 eV on a centre and 1 point on a share nine times in ten, but another choice of orbitals often changes a share by 10 to 60% of itself, and typically moves a centre by 0.1 eV, or by 0.3 for an early metal's d and 0.7 for a metal's p."}, "notes": ["Our DFT code projects the states on free atoms' orbitals, made orthogonal by Löwdin's method, and our own script averages over energy, so counts and shares are approximate.", "A shell's centre is the mean energy of the middle 80% of its filled states, over all its element's atoms, and its marks are the means around their 10% and 90% points. Its count includes its share of the bonds, so a formally empty shell has one too.", "What a shell has below the lowest energy that is counted, as in the 2s bands of N, O and F, is left out, so its count can be short.", "Energies are from the Fermi level, and states are counted down to −12 eV. A shell may have gaps between its marks, so its centre is a mean and needn't be a level. Weight in a distant band can pull a mark far out, and the centre too.", "Densities of states are of both spins, and are converged to about 5%, except beside narrow peaks and in dips. Those at the Fermi level are averaged over about 0.1 eV, so beside a steep edge they take in its tail.", "The rest of the states lies in shells that aren't named, such as most elements' outer s, or in no orbital, as between the atoms. Most metals' empty p shells aren't projected on, so their neighbours' counts and shares take in part of that weight.", "These states are calculated without spin–orbit coupling, which would split Hf 5d."], "values": {"filled_shells": {"Hf 5d": {"electrons_per_atom": 2.0, "centre_eV": -4.8, "lower_mark_eV": -6.5, "upper_mark_eV": -2.7}, "Ti 3d": {"electrons_per_atom": 2.3, "centre_eV": -4.32, "lower_mark_eV": -6.5, "upper_mark_eV": -0.6}, "N 2p": {"electrons_per_atom": 4.2, "centre_eV": -4.63, "lower_mark_eV": -6.5, "upper_mark_eV": -2.6}}, "states_at_the_fermi_level_per_eV_per_atom": 0.33, "mean_states_per_eV_per_atom_in_ranges_from_the_fermi_level": {"−1.5 to 0 eV": 0.12, "−0.3 to 0 eV": 0.34, "0 to 0.3 eV": 0.3, "0 to 1.5 eV": 0.5}, "shares_at_the_fermi_level_percent": {"Ti 3d": 78, "N 2p": 16, "Hf 5d": 4, "the rest": 2}, "states_at_the_fermi_level_per_eV_per_atom_of_its_element": {"Hf 5d": 0.13, "Ti 3d": 0.71, "N 2p": 0.1}}, "structure": {"cell": {"a": 2.962, "b": 9.829, "c": 15.168}, "sites": [["Hf", "4c", 0, 0.1491, 0.25], ["Ti", "8f", 0, 0.103, 0.6335], ["Ti", "8f", 0, 0.3654, 0.5459], ["N", "4a", 0, 0, 0], ["N", "4c", 0, 0.8091, 0.25], ["N", "8f", 0, 0.2691, 0.0852], ["N", "8f", 0, 0.4592, 0.6634]], "relaxed_in": "r²SCAN", "starting_structure": "a calculated one from the Alexandria database"}, "ground_state": {"method": "r²SCAN", "program": "our DFT code", "energy_above_hull_meV_per_atom": 11, "magnetic_order": "none"}, "notes_on_the_results": {"notes": ["Within 1.5 eV of the Fermi level the density of states, per eV and atom and averaged over about 0.1 eV, is highest (0.87) at +1.45 eV. Within 1.5 eV of the Fermi level it is lowest (0.035) at −1.35 eV."]}, "run_times": {"this_property": ["Our DFT code, r²SCAN single point with density of states (22 atoms, 432 k-points, 2,645-point k-mesh for the density of states): 62 s on 16 vCPUs (AMD EPYC)."]}}